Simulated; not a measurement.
{"formula": "La2IrGa10", "space_group": "I4/mmm", "property": "surface energy and work function", "of": {"face": "(0 0 1)", "terminations": ["Ga, with 2 Ga at 1.40 Å beneath it as cut", "La, with Ga at 0.97 Å beneath it as cut"]}, "method": {"name": "r²SCAN on a slab", "program": "dft", "known_error": "In our r²SCAN tests, work functions were 0.2 eV too low on average and up to 0.7 (37 faces of 16 crystals), and five elements' mean surface energies within 21% of measurement; compounds' are untested."}, "notes": ["The surface stress is rough: in our test on one face of a metal, it went from 0.8 to 1.9 N/m with the mesh and the thickness.", "The cut breaks 42.0 La–Ga (3.42 to 3.60 Å) and 5.2 Ga–Ga (2.44 Å) bonds per nm², for the two new faces together.", "The slab's two sides differ, so its energy and stress are their means, and any pair of numbers is in the order of the terminations.", "The slab is bare and stoichiometric. A learned potential (PET-OMat) chose its cut and starting positions, from which r²SCAN relaxed it, with its middle held. A reconstruction may have been missed, and no other thickness was tried.", "The values leave out spin–orbit coupling."], "structure": {"cell": {"a": 4.366, "c": 26.579}, "sites": [["La", "4e", 0, 0, 0.1423], ["Ir", "2a", 0, 0, 0], ["Ga", "4d", 0, 0.5, 0.25], ["Ga", "4e", 0, 0, 0.3026], ["Ga", "4e", 0, 0, 0.3943], ["Ga", "8g", 0, 0.5, 0.0496]], "relaxed_in": "r²SCAN", "starting_structure": "a guess, made by putting other elements into another crystal's structure, and relaxing or resizing it with learned potentials", "slab": {"atoms": 26, "thickness_A": 13.3, "surface_cell": {"a": 4.37, "b": 8.73, "gamma": 90.0}}}, "values": {"mean_surface_energy_J_per_m2": 1.02, "work_function_eV": [4.23, 2.85], "mean_tensile_surface_stress_averaged_over_directions_N_per_m": 0.0, "outer_atoms_move_out_from_slab_middle_A": [{"Ga": -0.11}, {"La": -0.27}]}, "ground_state": {"method": "r²SCAN", "program": "dft", "energy_above_hull_meV_per_atom": 0, "magnetic_order": "none"}, "notes_on_the_results": {"notes": ["Another cut of this face gives 1.2 J/m²."]}, "run_times": {"this_property": ["The learned potential PET-OMat, first guess at the structure, which DFT may not use (13 atoms): 12 s on 4 vCPUs (AMD EPYC).", "The learned potential PET-OMat, screening and relaxations of candidate slabs, 4 runs: from 63 s (at most 112 atoms, 1 face) to 7.0 min (at most 112 atoms, 12 faces) on 16 vCPUs (AMD EPYC), summing to 12 min.", "r²SCAN relaxation in a fixed cell, 4 runs (cell with vacuum): from 38 s (26 atoms, 45 k-points, 6 steps) to 2.5 min (65 atoms, 18 k-points, 6 steps) on 16 vCPUs (Intel Xeon), summing to 7.2 min.", "r²SCAN single point, 7 runs: from 48 s (39 atoms, 52 k-points, cell with vacuum) to 3.8 min (65 atoms, 36 k-points, cell with vacuum) on 16 vCPUs, summing to 10 min.", "Together these used 7.8 vCPU-hours.", "These runs were for 4 cuts of its faces together."]}}